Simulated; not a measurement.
{"formula": "Ba2ZnSc(BO3)3", "space_group": "P-1", "property": "electric field gradients and quadrupole couplings", "method": {"name": "r²SCAN", "program": "dft", "known_error": "In our tests on 74 crystals, 83 quadrupole couplings of various elements lay typically 10% from the measured ones, and within 25% four times in five, though small ones can be far off."}, "notes": ["The gradients are for atoms at rest. Vzz is the tensor's principal value of largest size. A coupling is the size of eQVzz/h, for the isotope's tabulated quadrupole moment Q (Stone, IAEA, INDC(NDS)-0833, 2021). A site's number counts its element's sites in the structure's order.", "The remaining notes are on the crystal's structure and ground state.", "The gap in r²SCAN is typically 20 to 30% too narrow, by our tests."], "caution": "Some of these results are doubtful; see the notes after them.", "structure": {"cell": {"a": 6.434, "b": 8.354, "c": 9.123, "alpha": 112.25, "beta": 103.51, "gamma": 102.35}, "sites": [["Ba", "2i", 0.0511, 0.3689, 0.2645], ["Ba", "2i", 0.2411, 0.9076, 0.2971], ["Zn", "2i", 0.4047, 0.2171, 0.0263], ["Sc", "2i", 0.3172, 0.3277, 0.6549], ["B", "2i", 0.1672, 0.9683, 0.6762], ["B", "2i", 0.2763, 0.521, 0.9852], ["B", "2i", 0.4477, 0.6885, 0.62], ["O", "2i", 0.0137, 0.1767, 0.4548], ["O", "2i", 0.1426, 0.3802, 0.8277], ["O", "2i", 0.1705, 0.0058, 0.8376], ["O", "2i", 0.2776, 0.548, 0.6088], ["O", "2i", 0.3091, 0.6998, 0.0104], ["O", "2i", 0.3273, 0.0759, 0.6454], ["O", "2i", 0.3716, 0.4823, 0.1155], ["O", "2i", 0.3857, 0.1902, 0.2266], ["O", "2i", 0.4559, 0.7055, 0.4767]], "relaxed_in": "r²SCAN", "starting_structure": "a calculated one from the Open Quantum Materials Database"}, "values": {"sites": {"Ba1": {"Vzz_1e21_V_per_m2": 5.18, "asymmetry": 0.9, "isotope": "137Ba", "quadrupole_coupling_size_MHz": 29.5, "highest_NQR_line_MHz": 16.6}, "Ba2": {"Vzz_1e21_V_per_m2": 7.49, "asymmetry": 0.78, "isotope": "137Ba", "quadrupole_coupling_size_MHz": 42.7, "highest_NQR_line_MHz": 23.5}, "Zn": {"Vzz_1e21_V_per_m2": 8.64, "asymmetry": 0.14, "isotope": "67Zn", "quadrupole_coupling_size_MHz": 25.5, "highest_NQR_line_MHz": 7.62}, "Sc": {"Vzz_1e21_V_per_m2": 2.19, "asymmetry": 0.53, "isotope": "45Sc", "quadrupole_coupling_size_MHz": 11.6, "highest_NQR_line_MHz": 2.42}, "B1": {"Vzz_1e21_V_per_m2": 2.62, "asymmetry": 0.06, "Vzz_axis": "at 89° to its shortest bond (to O)", "isotope": "11B", "quadrupole_coupling_size_MHz": 2.57, "highest_NQR_line_MHz": 1.29}, "B2": {"Vzz_1e21_V_per_m2": 2.83, "asymmetry": 0.04, "Vzz_axis": "at 90° to its shortest bond (to O)", "isotope": "11B", "quadrupole_coupling_size_MHz": 2.78, "highest_NQR_line_MHz": 1.39}, "B3": {"Vzz_1e21_V_per_m2": 2.69, "asymmetry": 0.03, "Vzz_axis": "at 89° to its shortest bond (to O)", "isotope": "11B", "quadrupole_coupling_size_MHz": 2.64, "highest_NQR_line_MHz": 1.32}, "O1": {"Vzz_1e21_V_per_m2": 5.43, "asymmetry": 0.98, "isotope": "17O", "quadrupole_coupling_size_MHz": 3.36, "highest_NQR_line_MHz": 0.892}, "O2": {"Vzz_1e21_V_per_m2": -5.79, "asymmetry": 0.6, "isotope": "17O", "quadrupole_coupling_size_MHz": 3.58, "highest_NQR_line_MHz": 1.01}, "O3": {"Vzz_1e21_V_per_m2": 5.36, "asymmetry": 0.6, "isotope": "17O", "quadrupole_coupling_size_MHz": 3.32, "highest_NQR_line_MHz": 0.937}, "O4": {"Vzz_1e21_V_per_m2": -5.55, "asymmetry": 0.77, "isotope": "17O", "quadrupole_coupling_size_MHz": 3.44, "highest_NQR_line_MHz": 0.944}, "O5": {"Vzz_1e21_V_per_m2": -8.87, "asymmetry": 0.47, "isotope": "17O", "quadrupole_coupling_size_MHz": 5.49, "highest_NQR_line_MHz": 1.58}, "O6": {"Vzz_1e21_V_per_m2": -5.93, "asymmetry": 0.77, "isotope": "17O", "quadrupole_coupling_size_MHz": 3.67, "highest_NQR_line_MHz": 1.01}, "O7": {"Vzz_1e21_V_per_m2": 4.71, "asymmetry": 0.45, "isotope": "17O", "quadrupole_coupling_size_MHz": 2.92, "highest_NQR_line_MHz": 0.844}, "O8": {"Vzz_1e21_V_per_m2": 5.28, "asymmetry": 0.66, "isotope": "17O", "quadrupole_coupling_size_MHz": 3.27, "highest_NQR_line_MHz": 0.915}, "O9": {"Vzz_1e21_V_per_m2": -5.34, "asymmetry": 0.89, "isotope": "17O", "quadrupole_coupling_size_MHz": 3.31, "highest_NQR_line_MHz": 0.889}}}, "ground_state": {"method": "r²SCAN", "program": "dft", "energy_above_hull_meV_per_atom": 0, "magnetic_order": "none"}, "notes_on_the_results": {"notes": ["By Löwdin's projections, B1's p orbital along the axis of Vzz holds 0.56 electrons, and the two across it 0.65 each on average; B2's p orbital along the axis of Vzz holds 0.54 electrons, and the two across it 0.65 each on average; B3's p orbital along the axis of Vzz holds 0.55 electrons, and the two across it 0.65 each on average. These counts move charge from anions to cations, so they compare only between sites with like neighbours, and to about 0.03 electron. In our tests an imbalance of under 0.2 electron followed the gradient poorly.", "Where the asymmetry is near 1, Vzz's sign and axis say little."]}, "run_times": {"this_property": ["r²SCAN single point with electric field gradients (32 atoms, 96 k-points): 18 s on 16 vCPUs (AMD EPYC).", "r²SCAN single point (32 atoms, 96 k-points): 29 s on 16 vCPUs (AMD EPYC).", "Together these used 13 vCPU-minutes."]}}